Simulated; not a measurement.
{"formula": "BaSO4", "space_group": "Pnma", "property": "point defect", "of": {"defect": "F on O's site", "site": ["O", "4c", 0.1851, 0.25, 0.5502]}, "method": {"name": "HSE06 supercell at one k-point, with the atoms held where r²SCAN left them after a search in PBEsol, and corrected for its size", "program": "VASP 6.6.1, with our DFT code for the band gap and the permittivities, and pydefect 0.10.1 for the correction", "known_error": "Twenty donors' levels were 0.13 eV from measured ones on average, but the eight deeper than 0.1 eV were 0.3 off and the worst 1.2; it binds localised holes less deeply than our study in r²SCAN, by up to 2 eV in the widest gaps."}, "notes": ["Only the nearest neighbours are listed, so longer bonds may be left out.", "The remaining notes are on the crystal's structure and ground state.", "The gap in r²SCAN is typically 20 to 30% too narrow, by our tests."], "caution": "Some of these results are doubtful; see the notes after them.", "values": {"host_band_gap_eV": 8.12, "stable_charges": [1, -1], "transition_levels": [{"charges": "+1/-1", "above_valence_band_eV": 3.5, "below_conduction_band_eV": 4.62}]}, "structure": {"cell": {"a": 8.905, "b": 5.454, "c": 7.177}, "sites": [["Ba", "4c", 0.1845, 0.25, 0.1578], ["S", "4c", 0.0635, 0.25, 0.6906], ["O", "4c", 0.1851, 0.25, 0.5502], ["O", "4c", 0.4135, 0.25, 0.8941], ["O", "8d", 0.0807, 0.0291, 0.8115]], "relaxed_in": "r²SCAN", "starting_structure": "a measured one from the Crystallography Open Database"}, "ground_state": {"method": "r²SCAN", "program": "our DFT code", "energy_above_hull_meV_per_atom": 0, "magnetic_order": "none"}, "notes_on_the_results": {"notes": ["Charges from +1 to −1 were calculated, in a supercell of 96 atoms whose images lie 11.4 Å apart. There, at one mean-value k-point, away from Γ, VASP relaxed 13 defect structures with PBEsol, and then, with r²SCAN, the best at each charge that the defect held. A relaxation stops, often at its first step in the second functional, once it is predicted to gain under 4 meV more in the first or 8 meV in the second, and that gain is counted. One that runs out of steps may have up to 50 meV left. The size correction (after Kumagai and Oba) uses a static permittivity of 8.5 to 16.0 by axis. Of three sites it is on the one that is lowest at a charge of +1, by 0.00 and 0.04 eV in PBEsol. Its other charges were started only there, and on another site its levels may differ.", "VASP then ran HSE06 on three of the defect's structures and on the perfect cell, with the atoms held. Those are the states that were stable in r²SCAN or might become so, and the hybrid hasn't tested any other charge. The valence-band top is the perfect cell's highest level, moved by r²SCAN's step from its k-point to the true top, and the gap of 8.1 eV is HSE06's by our DFT code.", "As the Fermi level rises through the gap, the defect's charge goes from +1 to −1. (+1/−1) lies 3.50 eV above the valence-band top and 4.62 eV below the conduction-band bottom. It takes more than one electron at once (negative U), and there the charge 0 lies 0.60 eV higher.", "Counting from the valence-band top, the study from r²SCAN's energies, in the same gap, has (+1/0) unsettled at 3.14 eV; (0/−1) at 3.57 eV. That study's energy at a charge of 0 isn't plain r²SCAN's, whose self-interaction tends to spread a carrier. The trapped hole's energy is taken from its orbital, as calculated in the same structure without that carrier.", "At a charge of +1, it has 1 S at 1.62 Å, where O had 1 S at 1.48 Å. At a charge of −1, it has 7 O at 2.64 to 3.05 Å, 2 S at 2.69 to 3.13 Å and 3 Ba at 2.70 Å, where O had 1 S at 1.48 Å, 2 O at 2.41 Å and 1 Ba at 2.82 Å, and lies 1.1 Å off the site, and one O atom has moved 0.8 Å away from the defect's site.", "With self-interaction taken out, the study in r²SCAN traps a hole 3.57 eV from the valence-band top, at a charge of 0. Methods can differ by half an eV or more on such a carrier, even on one structure.", "HSE06 often makes so wide a gap too narrow, by a few tenths of an eV or, in the widest, by over 2 eV, so levels may lie further from one edge or both than is given, and one just inside the true gap may be missed.", "The remaining notes are on the crystal's structure and ground state.", "Learned potentials relaxed some other structures of this formula and put them higher, and DFT didn't calculate them, so one may still be lower."]}, "run_times": {"this_property": ["Our DFT code, r²SCAN single point (24 atoms, 36 k-points): 12 s on 4 vCPUs (AMD EPYC).", "Our DFT code, HSE06 single point with band energies (24 atoms, 16 k-points, bands at 2 k-points): 74 s on 16 vCPUs (AMD EPYC).", "Our DFT code, r²SCAN single point with band energies (24 atoms, 64 k-points, bands at 4 k-points): 21 s on 4 vCPUs (AMD EPYC).", "Our DFT code, r²SCAN DFPT Γ-point phonons, permittivity and Born charges with their ground state (24 atoms, 36 k-points, further k-points of its own for the field's response): 50 s on 16 vCPUs (AMD EPYC).", "pydefect, finite-size charge corrections, 18 runs: 2 to 4 s each on 4 vCPUs, summing to 41 s.", "Its runs, timed or not, include those on the perfect crystal, and the semilocal search for the defect's structures."]}}